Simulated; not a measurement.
{"formula": "AlSnSbO6", "space_group": "P-31c", "property": "infrared spectrum", "method": {"name": "r²SCAN, from the harmonic vibrations at Γ and the Born charges", "program": "dft", "known_error": "In our tests of r²SCAN on 200 measured infrared and Raman lines of 41 crystals, half of the frequencies were within 1.6% and nine in ten within 7%, soft ones worst, but no intensity was compared with a measurement."}, "notes": ["By symmetry, the optical modes are 3A1g + 8Eg, seen in Raman spectra alone; 5A2u + 9Eu, seen in infrared spectra alone; and 4A1u + 5A2g, seen in neither.", "Only a few kinds of bond are examined in naming a mode's motion, so it may also stretch others.", "The lines are at their harmonic, transverse frequencies. Stability away from Γ wasn't calculated. Intensities are areas, averaged over directions and for a mole of the formula as it's written. A relative one has the largest as 100, and is null where symmetry forbids the line. Brackets give the direction of the field that is absorbed. Only the main shares of the kinetic energy are given.", "The values leave out spin–orbit coupling.", "The remaining notes are on the crystal's structure and ground state.", "The gap in r²SCAN is typically 20 to 30% too narrow, by our tests."], "values": {"infrared_active_lines": 14, "strongest_line_cm-1": 545, "its_intensity_km_per_mol": 3019, "total_intensity_km_per_mol": 7083, "highest_polar_longitudinal_frequency_cm-1": 785, "lines": [{"frequency_cm-1": 154, "symmetry": "Eg", "relative_intensity": null, "raman_active": true, "kinetic_energy": "Sb 62%, O 28%"}, {"frequency_cm-1": 163, "symmetry": "A2g", "relative_intensity": null, "raman_active": false, "kinetic_energy": "Sb 86%"}, {"frequency_cm-1": 173, "symmetry": "Eu (⊥ c)", "relative_intensity": 0, "raman_active": false, "kinetic_energy": "Sn 90%"}, {"frequency_cm-1": 203, "symmetry": "A2u (∥ c)", "relative_intensity": 15, "raman_active": false, "kinetic_energy": "O 56%, Sn 36%"}, {"frequency_cm-1": 210, "symmetry": "A2u (∥ c)", "relative_intensity": 0, "raman_active": false, "kinetic_energy": "Sb 51%, Al 26%, Sn 17%"}, {"frequency_cm-1": 232, "symmetry": "A1u", "relative_intensity": null, "raman_active": false, "kinetic_energy": "Sn 95%"}, {"frequency_cm-1": 238, "symmetry": "Eu (⊥ c)", "relative_intensity": 4, "raman_active": false, "kinetic_energy": "Sn 61%, Sb 28%"}, {"frequency_cm-1": 251, "symmetry": "A2g", "relative_intensity": null, "raman_active": false, "kinetic_energy": "Al 57%, O 43%"}, {"frequency_cm-1": 258, "symmetry": "Eu (⊥ c)", "relative_intensity": 5, "raman_active": false, "kinetic_energy": "O 91%"}, {"frequency_cm-1": 319, "symmetry": "Eg", "relative_intensity": null, "raman_active": true, "kinetic_energy": "O 90%"}, {"frequency_cm-1": 352, "symmetry": "Eu (⊥ c)", "relative_intensity": 35, "raman_active": false, "kinetic_energy": "O 80%, Sb 17%"}, {"frequency_cm-1": 383, "symmetry": "Eg", "relative_intensity": null, "raman_active": true, "kinetic_energy": "O 85%"}, {"frequency_cm-1": 399, "symmetry": "A2u (∥ c)", "relative_intensity": 0, "raman_active": false, "kinetic_energy": "O 44%, Al 36%"}, {"frequency_cm-1": 426, "symmetry": "A1u", "relative_intensity": null, "raman_active": false, "kinetic_energy": "O 99%"}, {"frequency_cm-1": 427, "symmetry": "A2g", "relative_intensity": null, "raman_active": false, "kinetic_energy": "O 81%, Al 16%"}, {"frequency_cm-1": 443, "symmetry": "Eu (⊥ c)", "relative_intensity": 0, "raman_active": false, "kinetic_energy": "Al 46%, O 42%"}, {"frequency_cm-1": 445, "symmetry": "Eg", "relative_intensity": null, "raman_active": true, "kinetic_energy": "O 56%, Al 34%"}, {"frequency_cm-1": 465, "symmetry": "A1g", "relative_intensity": null, "raman_active": true, "kinetic_energy": "O 100%"}, {"frequency_cm-1": 481, "symmetry": "Eg", "relative_intensity": null, "raman_active": true, "kinetic_energy": "O 64%, Al 34%", "motion": "stretches Al–O"}, {"frequency_cm-1": 483, "symmetry": "Eu (⊥ c)", "relative_intensity": 5, "raman_active": false, "kinetic_energy": "O 77%, Al 17%"}, {"frequency_cm-1": 543, "symmetry": "A2u (∥ c)", "relative_intensity": 32, "raman_active": false, "kinetic_energy": "O 76%, Al 22%", "motion": "stretches Al–O"}, {"frequency_cm-1": 545, "symmetry": "Eu (⊥ c)", "relative_intensity": 100, "raman_active": false, "kinetic_energy": "O 72%, Al 25%", "motion": "stretches Al–O"}, {"frequency_cm-1": 556, "symmetry": "A2g", "relative_intensity": null, "raman_active": false, "kinetic_energy": "O 88%", "motion": "stretches Al–O"}, {"frequency_cm-1": 564, "symmetry": "Eg", "relative_intensity": null, "raman_active": true, "kinetic_energy": "O 87%", "motion": "stretches Sb–O"}, {"frequency_cm-1": 574, "symmetry": "Eg", "relative_intensity": null, "raman_active": true, "kinetic_energy": "O 93%", "motion": "stretches Al–O and Sb–O"}, {"frequency_cm-1": 609, "symmetry": "A1g", "relative_intensity": null, "raman_active": true, "kinetic_energy": "O 100%"}, {"frequency_cm-1": 618, "symmetry": "Eu (⊥ c)", "relative_intensity": 8, "raman_active": false, "kinetic_energy": "O 99%", "motion": "stretches Sb–O"}, {"frequency_cm-1": 620, "symmetry": "A2u (∥ c)", "relative_intensity": 23, "raman_active": false, "kinetic_energy": "O 91%", "motion": "stretches Sb–O"}, {"frequency_cm-1": 631, "symmetry": "A1u", "relative_intensity": null, "raman_active": false, "kinetic_energy": "O 99%"}, {"frequency_cm-1": 679, "symmetry": "Eg", "relative_intensity": null, "raman_active": true, "kinetic_energy": "O 97%", "motion": "stretches Sb–O"}, {"frequency_cm-1": 717, "symmetry": "Eu (⊥ c)", "relative_intensity": 5, "raman_active": false, "kinetic_energy": "O 96%", "motion": "stretches Sb–O"}, {"frequency_cm-1": 736, "symmetry": "A1g", "relative_intensity": null, "raman_active": true, "kinetic_energy": "O 100%", "motion": "stretches Sb–O"}, {"frequency_cm-1": 737, "symmetry": "A1u", "relative_intensity": null, "raman_active": false, "kinetic_energy": "O 96%", "motion": "stretches Sb–O"}, {"frequency_cm-1": 776, "symmetry": "A2g", "relative_intensity": null, "raman_active": false, "kinetic_energy": "O 78%", "motion": "stretches Sb–O"}]}, "structure": {"cell": {"a": 4.997, "c": 8.867}, "sites": [["Al", "2c", "1/3", "2/3", 0.25], ["Sn", "2b", 0, 0, 0], ["Sb", "2d", "2/3", "1/3", 0.25], ["O", "12i", 0.0113, 0.3521, 0.1323]], "relaxed_in": "r²SCAN", "starting_structure": "a calculated one from the Alexandria database"}, "ground_state": {"method": "r²SCAN", "program": "dft", "energy_above_hull_meV_per_atom": 42, "magnetic_order": "none"}, "notes_on_the_results": {"notes": ["The Born charges, as means over directions and each element's atoms, are 3.07 for Al, 4.56 for Sn, 4.70 for Sb and −2.05 for O. A line's dipole needn't follow from the mean Born charges, since their principal values run from −2.77 to −1.35 for O."]}, "run_times": {"this_property": ["r²SCAN DFPT Γ-point phonons, permittivity and Born charges with their ground state (18 atoms, 75 k-points, further k-points of its own for the field's response): 55 s on 16 vCPUs (Intel Xeon)."]}}